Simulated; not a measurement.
{"formula": "TmFe6Sn6", "space_group": "P6/mmm", "property": "optical response and colour of a metal", "method": {"name": "r²SCAN", "program": "our DFT code", "known_error": "In our tests on 21 metals, its reflectance near 633 nm missed the measured one by 4 percentage points in the median, but by 19 to 28 in copper, TiN and AuAl₂, and in an earlier test by 38 in VN."}, "notes": ["The spectrum is that of independent particles, without local fields or spin–orbit coupling. The free electrons' damping isn't calculated, but taken as 0.1 eV. The transitions between bands are smeared by 0.1 eV, and their lifetimes, which would smooth peaks and dips, are left out.", "A reflectance is a flat surface's at normal incidence, and the colour is that of its mirror reflection in daylight. They and ε are means over polarisations. The film is free-standing and has that mean ε, and the sunlight is AM1.5G. The sphere is far smaller than the wavelength, and a value for a range is a mean over photon energy. The dip is the lowest clear local minimum from 390 to 750 nm, and its place is only rough.", "These are the figures of the magnetic order that is given, and can change much with that order. The plasma energy and colour can be far off if the moments are false. The 4f electrons of Tm are held in the core, so every transition from or to them is missing.", "The lowest plasmon is taken as the first energy at which ε₁ rises through zero with an ε₂ under 2, or under 5 if that zero is sharp. The strongest peak of energy loss can lie far higher. Over 8 eV ε₁ often grazes zero, so the plasmon can be many eV wide, and another zero could have counted. Its energy hasn't been tested against measurement.", "The remaining notes are on the crystal's structure and ground state.", "Tm is calculated as trivalent, with its 4f electrons held in the core, so their moment and levels are left out. Its PAW file is pslibrary's, regenerated with an added f projector that was set by agreement with VASP.", "r²SCAN puts the magnetic metals Cr, Fe and Co too low in energy beside many of their compounds, so one that has been made can seem unstable, most of all where that element is among its competing phases. r²SCAN puts grey tin, the reference for Sn, about 0.1 eV per atom too far below white tin, the metal (against the real difference in Mehl et al., arXiv:2010.07168). So a metal's formation energy can be about 0.1 eV too high for each Sn atom, as our fit to measured intermetallics also finds, with a wide scatter. That changes its energy above the hull only where elemental Sn is a competing phase.", "The ground state's values with spin–orbit coupling are our DFT code's without it, plus the changes that VASP finds in r²SCAN, since our DFT code can't add it with our PAW files that hold 4f electrons in the core.", "r²SCAN can give a metal moments that are too large, or that the real one lacks, and can choose the wrong order."], "structure": {"cell": {"a": 5.402, "c": 8.936}, "sites": [["Tm", "1a", 0, 0, 0], ["Fe", "6i", 0.5, 0, 0.2469], ["Sn", "2c", "1/3", "2/3", 0], ["Sn", "2d", "1/3", "2/3", 0.5], ["Sn", "2e", 0, 0, 0.3354]], "relaxed_in": "r²SCAN", "starting_structure": "a calculated one from the Materials Project"}, "values": {"unscreened_plasma_energy_of_free_electrons_eV": 2.36, "least_unscreened_plasma_energy_over_polarisations_eV": 2.19, "polarisation_of_plasmon_and_onset": "along c", "lowest_plasmon_eV": 15.8, "interband_onset_eV": null, "reflectance_percent": {"450 nm": 48, "550 nm": 52, "633 nm": 53, "650 nm": 53}, "permittivity_at_633_nm": {"ε1": 5.5, "ε2": 24}, "dip_in_reflectance": {"wavelength_nm": 470, "reflectance_percent": 47}, "interband_ε2": {"0.5 eV": 42, "0.75 eV": 46, "1 eV": 34, "1.25 eV": 30, "1.5 eV": 26, "2 eV": 23, "3 eV": 19, "5 eV": 9.5}, "colour_CIELAB": {"L*": 77, "a*": 0, "b*": 4, "C*": 4}, "sunlight_absorbed_by_an_opaque_piece_percent": 46, "daylight_through_a_10_nm_film_percent": 21, "width_of_hyperbolic_range_eV": 0.0, "absorption_of_a_small_sphere_in_water_um2_per_um3": {"400 to 700 nm": 11, "700 to 1350 nm": 4.3}, "mean_interband_ε2_from_800_to_2500_nm": 36}, "ground_state": {"method": "r²SCAN", "program": "our DFT code", "energy_above_hull_meV_per_atom": 61, "magnetic_order_without_4f_moments": "antiferromagnetic"}, "notes_on_the_results": {"notes": ["The free electrons' plasma energy is 2.36 eV (2.2 across c and 2.7 along c). The plasmon is given for light polarised along c, where the crystal conducts best. That polarisation's ε₁ first rises through zero at 0.35 eV, but with an ε₂ of 51 that is too damped to count as a plasmon. The lowest zero that is sharp, or has little loss, is the plasmon at 15.80 eV.", "Up to 8 eV, the mean ε₂ of the transitions between bands has a local peak of 50 at 0.6 eV. For light polarised along c, the ε₂ of the transitions between bands is already over 1 at 0.3 eV, the lowest energy that is looked at, so no onset is given. A clear window, in which it stays under 1 just above the plasmon, is looked for only where the plasmon lies under 5 eV.", "At 633 nm, depending on the polarisation, it reflects 51% across c and 57% along c, a contrast of 7 points by the unrounded values.", "The absorption of a small sphere of it in water has no strong, clear peak between 0.5 and 5 eV, but rises to 56 μm² per μm³ by 5 eV. The sphere's plasmon needs ε₁ near −3.5 and a small ε₂.", "From 3.48 eV to 3.67 eV, ε₁ is negative for one polarisation and positive for another, and that is the widest of several such stretches. But to count as hyperbolic it has to be larger in size than ε₂ in both, and no such range is 0.05 eV wide. Within that stretch it comes nearest at 3.52 eV, where ε is 0.98 + 18i across c and −1.1 + 21i along c."]}, "run_times": {"this_property": ["Our DFT code, r²SCAN single point with independent-particle optics (13 atoms, 486 k-points, 102 empty bands, spin-polarised): 96 min on 16 vCPUs (AMD EPYC)."]}}